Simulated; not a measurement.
{"formula": "SnTe2S6", "space_group": "C2/m", "property": "surface energy and band edges", "of": {"face": "(1 0 0)", "termination": "Te, with 2 S at 0.12 Å beneath it as cut"}, "method": {"name": "r²SCAN+rVV10 on a slab, with HSE06 for the band edges that are marked so", "program": "dft", "known_error": "In our tests on ten faces, ionisation energies were on average 0.4 eV off in HSE06 and 0.8 in r²SCAN, and up to 1.1 and 1.7 too low (MgO), and seven faces' affinities 0.3 and 0.4 eV off on average, and up to 0.9 and 1.2; the surface energy is untested."}, "notes": ["Layers, chains or molecules can stay where the learned potential left them, with forces under the limit, so the outer atoms' moves are unsure.", "The cut breaks 7.2 Te–S (2.89 Å) bonds per nm², for the two new faces together.", "The slab is bare and stoichiometric. A learned potential (PET-OMat) chose its cut and starting positions, from which r²SCAN+rVV10 relaxed it, with its middle held. A reconstruction may have been missed.", "The values leave out spin–orbit coupling.", "The remaining notes are on the crystal's structure and ground state.", "Without spin–orbit coupling, a narrow gap in r²SCAN+rVV10 of a compound of Sb, Te, Hg or Tl can be too wide as well as too narrow."], "structure": {"cell": {"a": 16.111, "b": 3.753, "c": 7.366, "beta": 100.21}, "sites": [["Sn", "2a", 0, 0, 0], ["Te", "4i", 0.3361, 0, 0.6772], ["S", "4i", 0.1585, 0, 0.0524], ["S", "4i", 0.1547, 0, 0.5658], ["S", "4i", 0.4973, 0, 0.7528]], "relaxed_in": "r²SCAN+rVV10", "starting_structure": "a calculated one from the Alexandria database", "slab": {"atoms": 27, "thickness_A": 23.8, "surface_cell": {"a": 3.75, "b": 7.37, "gamma": 90.0}}}, "values": {"surface_energy_J_per_m2": 0.3, "ionisation_energy_eV": 5.45, "electron_affinity_eV": 4.56, "ionisation_energy_hse06_eV": 5.62, "electron_affinity_hse06_eV": 4.42, "gap_at_face_eV": 0.88, "tensile_surface_stress_averaged_over_directions_N_per_m": 0.2, "outer_atoms_move_out_from_slab_middle_A": {"Te": -0.01}}, "ground_state": {"method": "r²SCAN+rVV10", "program": "dft", "energy_above_hull_meV_per_atom": 63, "magnetic_order": "none"}, "run_times": {"this_property": ["The learned potential PET-OMat, first guess at the structure, which DFT may not use (9 atoms): 15 s on 4 vCPUs (AMD EPYC).", "The learned potential PET-OMat, screening and relaxations of candidate slabs, 3 runs (at most 128 atoms): from 30 s (1 face) to 6.0 min (16 faces) on 16 vCPUs, summing to 7.6 min.", "r²SCAN+rVV10 relaxation in a fixed cell, 6 runs (cell with vacuum): from 25 s (27 atoms, 18 k-points, 7 steps) to 56 s (45 atoms, 12 k-points, 5 steps) on 16 vCPUs (Intel Xeon), summing to 3.6 min.", "r²SCAN+rVV10 single point, 7 runs (cell with vacuum): from 12 s (27 atoms, 32 k-points) to 56 s (45 atoms, 16 k-points) on 16 vCPUs, summing to 3.2 min.", "r²SCAN+rVV10 single point, 5 runs: from 21 s (9 atoms, 144 k-points) to 33 s (27 atoms, 10 k-points, cell with vacuum) on 4 vCPUs (Intel Xeon), summing to 2.0 min.", "r²SCAN+rVV10 single point with band energies, 3 runs (cell with vacuum): from 51 s (27 atoms, 32 k-points, bands at 26 k-points) to 1.8 min (45 atoms, 16 k-points, bands at 24 k-points) on 16 vCPUs (Intel Xeon), summing to 3.9 min.", "r²SCAN+rVV10 single point with band energies, 2 runs (9 atoms, bands at 1 k-point): 21 s (80 k-points) and 23 s (96 k-points) on 4 vCPUs (Intel Xeon).", "HSE06 single point with band energies (9 atoms, 80 k-points, bands at 7 k-points): 22 s on 16 vCPUs (AMD EPYC).", "HSE06 single point, 3 runs (cell with vacuum): from 20 s (18 atoms, 15 k-points) to 1.9 min (27 atoms, 10 k-points) on 16 vCPUs, summing to 3.4 min.", "Together these used 6.1 vCPU-hours.", "These runs were for 3 cuts of its faces together."]}}